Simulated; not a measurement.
{"material": "amorphous Hf₃₅Zr₂₄Lu₂₂Al₁₉ oxide", "family": "amorphous high-κ oxides", "design": {"base": "Hf", "second": "Al", "second_percent": 19, "third": "Lu", "third_percent": 22, "fourth": "Zr", "fourth_percent": 24, "nitrogen": 0}, "nominal_atomic_percent": {"Al": 6.8, "Hf": 12.52, "Lu": 7.87, "O": 64.22, "Zr": 8.59}, "method": "One cell of this glass, which learned potentials quenched from the melt and DFT then relaxed. One cell's values scatter about the glass's. Springs kept the hot anions from pairing. So fast a quench leaves more disorder than a real glass has, and the composition may really crystallise or unmix. VASP then calculated the cells in r²SCAN+rVV10 at one k-point, without spin. A cell counts as relaxed if no force is over 0.15 eV/Å. A learned potential proposes how the ions follow a strain or a field, and directions in which it slides are pinned. That can leave one cell's modulus a fifth too high. The moduli are Voigt's averages, an upper bound. Neighbours are counted within 1.32 times the cation's usual distance to its three nearest anions, and their means are over the cations. The mean bond length averages each kind of bond's median. The formation energy is from the elements' crystals and molecules, whose runs had their own cutoff and k-meshes, with no correction. The electrons' responses are plain r²SCAN's. The spectrum is of independent electrons on a finer mesh, with the empty bands raised by HSE06's shift. Tauc's line is fitted where α is 30,000 to 200,000 per cm, and no gap is given where it ends well below the cells' lowest transitions. The index is at 633 nm, from ε∞ in a finite field, with that spectrum's dispersion.", "check_against_measurements": {"summary": "Against measurements on dense films and bulk glasses of oxides and oxynitrides, this method's mean error, and its root-mean-square error in a change, were: density 1% low and 5% (45 cases); Young's modulus 18% low and 21% (29 cases); index 1% high and 3% (34 cases); dielectric constant κ 3% low and 37% (76 cases); Tauc gap 13% low and 23% (31 cases, and 1 with no value). Over amorphous materials of all sorts, they were 1% high and 2% for 50 bond lengths, and 1% high and 13% for 53 coordination numbers. No formation energy or thermal conductivity was compared.", "properties": {"density": {"bar": "met", "least_change_taken_as_resolved": "12%"}, "Young's modulus": {"bar": "missed, with an error in a change of 21% (23% among films), against a bar of 11% and 64% for predicting no change", "least_change_taken_as_resolved": "26%"}, "refractive index": {"bar": "missed, with an error in a change of 4.1% among films, against a bar of 3.5% and 19% for predicting no change", "least_change_taken_as_resolved": "7%"}, "dielectric constant κ": {"bar": "missed, with an error in a change of 37% (45% among films), against a bar of 15% and 90% for predicting no change", "least_change_taken_as_resolved": "57%"}, "Tauc gap": {"bar": "missed, with an error in a change of 23%, against a bar of 9% and 39% for predicting no change", "least_change_taken_as_resolved": "26%"}, "mean bond length": {"bar": "missed, with an error in a change of 2.7% among films, against a bar of 2% and 22% for predicting no change", "least_change_taken_as_resolved": "4%"}, "mean coordination number": {"bar": "missed, with an error in a change of 13% (15% among films), against a bar of 10% and 69% for predicting no change", "least_change_taken_as_resolved": "17%"}}}, "atoms_in_the_cell": {"Al": 7, "Hf": 13, "Lu": 9, "O": 66, "Zr": 8}, "density_g_per_cm3": 7.586, "youngs_modulus_gpa": 141.275, "mean_coordination": 6.0, "mean_bond_length_angstrom": 2.097, "formation_energy_ev_per_atom": -3.626, "bulk_modulus_gpa": 124.686, "shear_modulus_gpa": 53.874, "failures": [], "structure_from_the_learned_potential": {"cubic_cell_side_angstrom": 10.883, "positions_angstrom": {"Al": [[7.136, 8.175, 1.331], [4.175, 9.617, 9.213], [4.632, 0.582, 4.257], [7.498, 5.122, 2.444], [5.187, 5.658, 4.474], [7.052, 6.818, 9.834], [9.731, 4.942, 10.831]], "Hf": [[2.086, 8.484, 1.053], [8.161, 7.828, 4.202], [4.547, 10.678, 1.243], [10.124, 1.35, 9.915], [2.3, 3.529, 4.772], [8.044, 1.462, 7.3], [1.412, 6.181, 10.046], [7.078, 2.84, 0.1], [9.75, 9.708, 7.148], [2.587, 0.492, 6.56], [0.15, 5.81, 2.523], [5.716, 2.909, 5.609], [8.837, 4.626, 5.225]], "Lu": [[10.131, 9.003, 10.785], [7.622, 0.29, 2.317], [4.223, 8.607, 4.233], [0.722, 8.818, 4.415], [4.533, 5.846, 1.241], [1.766, 8.311, 7.454], [7.125, 10.206, 9.813], [4.95, 2.848, 2.411], [10.612, 1.35, 4.744]], "O": [[0.663, 9.909, 1.239], [7.965, 10.334, 7.847], [8.125, 8.237, 10.714], [9.184, 0.488, 5.979], [0.394, 1.686, 0.83], [6.334, 9.726, 0.93], [7.289, 6.846, 2.541], [2.58, 6.513, 0.741], [5.912, 1.42, 1.09], [1.165, 2.236, 6.135], [3.706, 1.918, 5.326], [9.699, 0.884, 2.893], [8.301, 5.507, 9.809], [2.321, 4.464, 6.66], [6.007, 1.336, 6.89], [8.027, 6.253, 6.268], [8.24, 9.085, 2.665], [5.448, 10.205, 3.204], [3.464, 3.907, 1.356], [1.262, 2.387, 3.284], [4.99, 3.641, 7.326], [4.837, 6.191, 6.138], [3.187, 1.653, 8.033], [3.691, 9.185, 10.865], [7.849, 7.582, 8.349], [7.896, 2.509, 1.998], [2.516, 4.374, 9.445], [10.769, 5.046, 9.154], [7.287, 1.637, 9.285], [6.837, 4.817, 4.156], [4.568, 6.673, 3.21], [9.755, 2.249, 8.093], [10.553, 6.588, 0.392], [9.533, 6.218, 3.966], [1.439, 5.022, 3.777], [2.673, 6.731, 8.486], [0.558, 4.309, 0.931], [2.98, 9.898, 8.003], [3.982, 10.346, 5.47], [6.045, 1.71, 4.032], [5.681, 6.129, 8.657], [10.177, 4.683, 6.707], [10.502, 7.754, 7.748], [1.205, 8.223, 10.042], [9.8, 3.372, 4.035], [2.917, 1.143, 0.557], [10.345, 10.356, 9.087], [2.359, 8.069, 5.416], [6.252, 4.407, 1.423], [6.378, 8.156, 5.139], [8.766, 0.175, 0.224], [5.536, 8.826, 8.441], [9.206, 3.116, 10.745], [5.358, 3.337, 10.025], [1.001, 2.279, 9.376], [3.067, 9.546, 2.459], [9.119, 4.868, 1.76], [7.706, 3.16, 6.122], [0.91, 7.633, 2.653], [1.242, 10.803, 4.134], [9.6, 8.738, 5.289], [0.777, 10.163, 6.575], [3.703, 1.126, 2.819], [5.986, 7.068, 0.33], [5.053, 0.168, 9.775], [4.348, 4.088, 4.32]], "Zr": [[2.086, 2.978, 0.175], [0.811, 3.513, 7.804], [1.639, 0.607, 2.257], [6.249, 7.483, 7.12], [3.953, 5.22, 7.948], [5.028, 1.935, 8.659], [9.894, 2.725, 2.037], [9.312, 6.166, 7.961]]}}, "structure_relaxed_by_dft": {"cubic_cell_side_angstrom": 10.871, "positions_angstrom": {"Al": [[7.118, 8.148, 1.333], [4.176, 9.61, 9.205], [4.646, 0.59, 4.266], [7.495, 5.088, 2.441], [5.185, 5.666, 4.461], [7.041, 6.817, 9.816], [9.719, 4.927, 10.816]], "Hf": [[2.076, 8.487, 1.048], [8.156, 7.786, 4.186], [4.544, 10.667, 1.24], [10.125, 1.345, 9.905], [2.304, 3.546, 4.774], [8.019, 1.465, 7.294], [1.41, 6.154, 10.044], [7.075, 2.834, 0.094], [9.711, 9.69, 7.14], [2.579, 0.493, 6.525], [0.153, 5.82, 2.496], [5.73, 2.938, 5.598], [8.846, 4.622, 5.229]], "Lu": [[10.096, 9.002, 10.804], [7.609, 0.277, 2.324], [4.215, 8.596, 4.228], [0.714, 8.803, 4.432], [4.51, 5.831, 1.211], [1.742, 8.325, 7.52], [7.101, 10.203, 9.793], [4.94, 2.847, 2.411], [10.599, 1.336, 4.755]], "O": [[0.664, 9.916, 1.253], [7.932, 10.315, 7.828], [8.096, 8.217, 10.694], [9.145, 0.481, 5.97], [0.405, 1.68, 0.83], [6.323, 9.701, 0.936], [7.288, 6.813, 2.527], [2.535, 6.504, 0.776], [5.911, 1.415, 1.08], [1.166, 2.25, 6.116], [3.695, 1.926, 5.296], [9.722, 0.856, 2.887], [8.285, 5.495, 9.806], [2.322, 4.475, 6.649], [5.99, 1.344, 6.869], [8.027, 6.27, 6.232], [8.256, 9.048, 2.641], [5.464, 10.205, 3.209], [3.453, 3.896, 1.343], [1.263, 2.389, 3.268], [4.98, 3.638, 7.312], [4.836, 6.185, 6.126], [3.161, 1.691, 7.994], [3.679, 9.177, 10.847], [7.854, 7.572, 8.334], [7.899, 2.505, 1.994], [2.518, 4.381, 9.435], [10.752, 5.036, 9.157], [7.266, 1.64, 9.266], [6.833, 4.804, 4.159], [4.561, 6.662, 3.185], [9.743, 2.233, 8.088], [10.525, 6.586, 0.399], [9.531, 6.193, 3.95], [1.429, 5.015, 3.754], [2.699, 6.743, 8.514], [0.558, 4.317, 0.898], [2.988, 9.927, 7.998], [4.004, 10.342, 5.477], [6.056, 1.717, 4.037], [5.698, 6.121, 8.628], [10.178, 4.67, 6.707], [10.481, 7.738, 7.723], [1.187, 8.21, 10.027], [9.786, 3.34, 4.048], [2.917, 1.122, 0.558], [10.316, 10.333, 9.078], [2.361, 8.071, 5.459], [6.25, 4.389, 1.412], [6.361, 8.118, 5.097], [8.752, 0.185, 0.228], [5.542, 8.812, 8.448], [9.201, 3.106, 10.725], [5.346, 3.341, 10.008], [1.003, 2.271, 9.364], [3.074, 9.524, 2.458], [9.12, 4.847, 1.762], [7.707, 3.181, 6.148], [0.893, 7.647, 2.645], [1.311, 10.802, 4.187], [9.567, 8.719, 5.286], [0.747, 10.184, 6.597], [3.709, 1.111, 2.819], [5.966, 7.063, 0.317], [5.034, 0.179, 9.767], [4.342, 4.098, 4.307]], "Zr": [[2.085, 2.96, 0.169], [0.822, 3.501, 7.792], [1.648, 0.61, 2.276], [6.256, 7.483, 7.092], [3.954, 5.229, 7.931], [5.008, 1.942, 8.635], [9.9, 2.718, 2.043], [9.302, 6.15, 7.963]]}}, "run_times": ["melt and quench on the learned potential PET-MAD-S 1.6 (with VASP's single points, to correct its pressure), 6 runs (98 to 103 atoms): 9,870 to 13,454 s each on 4 vCPUs (AMD EPYC).", "r²SCAN+rVV10 relaxation in VASP, 6 runs (98 to 103 atoms): 803 to 2,819 s each on 16 vCPUs (AMD EPYC, Intel Xeon).", "r²SCAN response to a field in VASP, 4 runs (98 to 101 atoms): 1,234 to 3,150 s each on 16 vCPUs (AMD EPYC, Intel Xeon).", "r²SCAN+rVV10 force constants in VASP, 4 runs (98 to 101 atoms): 800 to 1,783 s each on 16 vCPUs (AMD EPYC, Intel Xeon).", "r²SCAN+rVV10 elastic constants in VASP, 6 runs (98 to 103 atoms): 858 to 1,675 s each on 16 vCPUs (AMD EPYC, Intel Xeon).", "HSE06 levels in VASP, 4 runs (98 to 101 atoms): 183 to 473 s each on 16 vCPUs (AMD EPYC).", "r²SCAN optical spectrum in VASP, 4 runs (98 to 101 atoms): 494 to 1,454 s each on 16 vCPUs (AMD EPYC)."]}